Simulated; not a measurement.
{"formula": "In8GaBi6", "space_group": "R-3", "property": "Bader charges", "method": {"name": "r²SCAN+rVV10, with Bader's analysis of the density", "program": "our DFT code", "known_error": "In our tests on over 100 crystals, our DFT code's and VASP's mean charges of an element differed by 0.01 e in the median, and by about 0.3 e at most, in perchlorates, where our DFT code's match a calculation with all the electrons."}, "notes": ["A Bader charge is not an oxidation state: in a salt it's usually smaller, and in an alloy it also counts how the atoms share the space.", "Our own script averages the atoms' charges, and gives any maximum of the density on a bond between two like atoms of a non-metal or metalloid to those atoms.", "Electrons between the atoms, as in an electride, count as an atom's unless the density has a maximum there.", "The values leave out spin–orbit coupling."], "structure": {"cell": {"a": 8.544, "c": 22.305}, "sites": [["In", "6c", 0, 0, 0.332], ["In", "18f", 0.0044, 0.3457, 0.877], ["Ga", "3a", 0, 0, 0], ["Bi", "18f", 0.0033, 0.3225, 0.0692]], "relaxed_in": "r²SCAN+rVV10", "starting_structure": "a calculated one from the Alexandria database"}, "values": {"mean_charges_e": {"In": 0.26, "Ga": 0.15, "Bi": -0.38}, "mean_basin_volumes_Å3": {"In": 28.9, "Ga": 23.6, "Bi": 35.8}}, "ground_state": {"method": "r²SCAN+rVV10", "program": "our DFT code", "energy_above_hull_meV_per_atom": 82, "magnetic_order": "none"}, "notes_on_the_results": {"notes": ["The remaining notes are on the crystal's structure and ground state.", "Spin–orbit coupling takes the ground state's density of states at the Fermi level from 0.33 to 0.41 per eV per atom."]}, "run_times": {"this_property": ["Our DFT code, r²SCAN+rVV10 single point with Bader charges (15 atoms, 6×6×6 k-mesh): 32 s on 16 vCPUs (Intel Xeon)."]}}